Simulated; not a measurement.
{"series": "Defects on P's site in BP, at a charge of +2, as scatterers of heat", "what_changes": "the guest", "about": "These values are gathered from the members' own records, and the series may have further members that aren't given here. A pair of members is compared in the methods that have both. The methods disagree on it if two put it in opposite orders, each by more than any stated margin, and it's otherwise too close to tell if one is within that margin. Signs are counted likewise. A percentage is null where the mean size is within the margin. Agreement between methods doesn't show that they're right.", "quantities": [{"quantity": "the thermal resistivity that 1e20 defects per cm³ add at 300 K, in m K/kW", "methods_and_checks": ["Each value is from VASP's force constants in that method, our T-matrix for one defect, and phono3py's Boltzmann equation, with our own sum over the three lowest branches. HSE06 and PBEsol take part of their force constants from r²SCAN, so the three aren't independent. Scattering by free carriers is left out, and for dopants that give them the measured added resistivity is typically four times r²SCAN's. For other impurities r²SCAN's is typically off by a factor of 1.6, either way. Both missed our pass mark of 1.5. Defects nearly always lower the conductivity, so the tally of signs says little here."], "members": [{"member": "H", "note": "In r²SCAN the guest has moved 0.7 Å off the site of the P that it replaces, so it isn't a plain substitution.", "r²SCAN": 5.42, "HSE06": 5.34, "PBEsol": 6.1}, {"member": "Cl", "r²SCAN": 4.22, "HSE06": 3.89, "PBEsol": 4.0}], "agreement": {"all methods": {"on_each_member's_sign": {"agree": 2, "disagree": 0}, "on_each_pair's_order": {"agree": 1, "disagree": 0}}, "HSE06 against r²SCAN": {"on_each_member's_sign": {"agree": 2, "disagree": 0}, "on_each_pair's_order": {"agree": 1, "disagree": 0}, "mean_difference": -0.205, "mean_absolute_difference_as_percent_of_the_mean_size": 4.3, "mean_absolute_difference_in_changes_between_members_as_percent_of_their_mean_size": 20.8}, "PBEsol against r²SCAN": {"on_each_member's_sign": {"agree": 2, "disagree": 0}, "on_each_pair's_order": {"agree": 1, "disagree": 0}, "mean_difference": 0.23, "mean_absolute_difference_as_percent_of_the_mean_size": 9.3, "mean_absolute_difference_in_changes_between_members_as_percent_of_their_mean_size": 75.0}}}, {"quantity": "the fall in the conductivity, as a mean over directions, at 300 K with 1e20 defects per cm³, in per cent", "methods_and_checks": ["Each value is from VASP's force constants in that method, our T-matrix for one defect, and phono3py's Boltzmann equation, with our own sum over the three lowest branches. HSE06 and PBEsol take part of their force constants from r²SCAN, so the three aren't independent. Scattering by free carriers is left out, and for dopants that give them the measured added resistivity is typically four times r²SCAN's. For other impurities r²SCAN's is typically off by a factor of 1.6, either way. Both missed our pass mark of 1.5. Defects nearly always lower the conductivity, so the tally of signs says little here."], "members": [{"member": "H", "note": "In r²SCAN the guest has moved 0.7 Å off the site of the P that it replaces, so it isn't a plain substitution.", "r²SCAN": 71.0, "HSE06": 73.3, "PBEsol": 74.3}, {"member": "Cl", "r²SCAN": 65.6, "HSE06": 66.6, "PBEsol": 65.5}], "agreement": {"margin": 1.0, "all methods": {"on_each_member's_sign": {"agree": 2, "disagree": 0}, "on_each_pair's_order": {"agree": 1, "disagree": 0}}, "HSE06 against r²SCAN": {"on_each_member's_sign": {"agree": 2, "disagree": 0}, "on_each_pair's_order": {"agree": 1, "disagree": 0}, "mean_difference": 1.65, "mean_absolute_difference_as_percent_of_the_mean_size": 2.4, "mean_absolute_difference_in_changes_between_members_as_percent_of_their_mean_size": 24.1}, "PBEsol against r²SCAN": {"on_each_member's_sign": {"agree": 2, "disagree": 0}, "on_each_pair's_order": {"agree": 1, "disagree": 0}, "mean_difference": 1.6, "mean_absolute_difference_as_percent_of_the_mean_size": 2.5, "mean_absolute_difference_in_changes_between_members_as_percent_of_their_mean_size": 63.0}}}, {"quantity": "the guest's mean stiffness against being moved alone, as a change in per cent from that of the atom that it replaces", "methods_and_checks": ["Each value is from VASP's force constants in that method, our T-matrix for one defect, and phono3py's Boltzmann equation, with our own sum over the three lowest branches. HSE06 and PBEsol take part of their force constants from r²SCAN, so the three aren't independent. Scattering by free carriers is left out, and for dopants that give them the measured added resistivity is typically four times r²SCAN's. For other impurities r²SCAN's is typically off by a factor of 1.6, either way. Both missed our pass mark of 1.5."], "members": [{"member": "H", "note": "In r²SCAN the guest has moved 0.7 Å off the site of the P that it replaces, so it isn't a plain substitution.", "r²SCAN": -71.0, "HSE06": -72.0, "PBEsol": -74.0}, {"member": "Cl", "r²SCAN": -75.0, "HSE06": -74.0, "PBEsol": -74.0}], "agreement": {"margin": 2.0, "all methods": {"on_each_member's_sign": {"agree": 2, "disagree": 0}, "on_each_pair's_order": {"agree": 0, "disagree": 0, "too_close_to_tell": 1}}, "HSE06 against r²SCAN": {"on_each_member's_sign": {"agree": 2, "disagree": 0}, "on_each_pair's_order": {"agree": 0, "disagree": 0, "too_close_to_tell": 1}, "mean_difference": 0.0, "mean_absolute_difference_as_percent_of_the_mean_size": 1.4, "mean_absolute_difference_in_changes_between_members_as_percent_of_their_mean_size": 50.0}, "PBEsol against r²SCAN": {"on_each_member's_sign": {"agree": 2, "disagree": 0}, "on_each_pair's_order": {"agree": 0, "disagree": 0, "too_close_to_tell": 1}, "mean_difference": -1.0, "mean_absolute_difference_as_percent_of_the_mean_size": 2.7, "mean_absolute_difference_in_changes_between_members_as_percent_of_their_mean_size": 100.0}}}]}